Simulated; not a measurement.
{"formula": "BiInTe", "space_group": "Pnma", "property": "phonon spectrum", "method": {"name": "harmonic phonons by finite displacements in r²SCAN+rVV10", "program": "The DFT code for the forces and phonopy 4.13 for the interpolation, with our own scripts for the force constants and sums", "known_error": "In our tests of r²SCAN on insulators without moments, the highest optical frequency at Γ, without any longitudinal shift, was typically 1.3% from the measured one (91 crystals) and the entropy at 298 K 1.2% (62), with nine in ten within about 6 and 4%, but one soft polar mode was 30% too low."}, "notes": ["The force constants are from frozen waves at 10 distinct wavevectors, on a superlattice that is at least 13 Å across.", "The LO–TO splitting is from Born charges and ε∞ found by perturbation theory with r²SCAN.", "The sums over the modes are given whether or not the crystal survives to each temperature, and leave out anharmonicity and thermal expansion.", "An instability between the calculated wavevectors could be missed, as could a weak one to a uniform strain.", "The Debye temperature is that of a Debye spectrum with the same mean frequency, and can lie far from the usual one, which rests on the sound waves.", "The dispersion's lines are in the reciprocal axes of the conventional cell, and run from Γ up to the wave that doubles the primitive cell. A point with * is interpolated, which is least sure for the lowest branches, and can make a real mode imaginary. At ζ = 0 the longitudinal modes have their shift for that direction.", "Wavevectors q are in the reciprocal axes of the conventional cell.", "The vibrations are calculated without spin–orbit coupling, which can shift them with such heavy atoms.", "The remaining notes are on the crystal's structure and ground state.", "The ground state's two gaps alone don't show whether spin–orbit coupling has inverted the bands.", "Without spin–orbit coupling, the gap in r²SCAN+rVV10 of a compound of Pb, Bi or Po can be far wider than the real one, as it is in PbTe and Bi₂Te₃.", "With spin–orbit coupling a gap in r²SCAN+rVV10 is usually too narrow, unless the bands are inverted, so it needn't be nearer the real one than the gap without."], "structure": {"cell": {"a": 17.417, "b": 4.414, "c": 5.393}, "sites": [["Bi", "4c", 0.0322, 0.25, 0.1655], ["In", "4c", 0.1699, 0.25, 0.8651], ["Te", "4c", 0.3261, 0.25, 0.0216]], "relaxed_in": "r²SCAN+rVV10", "starting_structure": "a calculated one from the Open Quantum Materials Database"}, "values": {"has_imaginary_modes": false, "highest_frequency_cm-1": 178, "optical_frequencies_at_gamma_cm-1": [25, 27, 30, 31, 39, 40, 48, 49, 49, 51, 56, 60, 65, 88, 91, 105, 107, 107, 109, 124, 126, 131, 132, 137, 138, 143, 144, 146, 151, 164, 166, 168, 178], "frequencies_at_zone_boundary_cm-1": {"q = (1/2, 0, 0)": [15, 15, 16, 16, 25, 25, 36, 36, 40, 40, 49, 49, 59, 59, 61, 61, 90, 90, 107, 107, 108, 108, 125, 125, 131, 131, 138, 138, 143, 143, 149, 149, 166, 166, 178, 178], "q = (1/2, 0, 1/2)": [24, 24, 30, 30, 32, 32, 39, 39, 42, 42, 44, 44, 53, 53, 60, 60, 102, 102, 102, 102, 107, 107, 124, 124, 134, 134, 135, 135, 146, 146, 150, 150, 166, 166, 176, 176], "q = (0, 0, 1/2)": [26, 26, 30, 30, 30, 30, 40, 40, 42, 42, 44, 44, 51, 51, 62, 62, 102, 102, 103, 103, 107, 107, 124, 124, 134, 134, 135, 135, 147, 147, 149, 149, 167, 167, 175, 175], "q = (0, 1/2, 1/2)": [33, 33, 34, 34, 42, 42, 45, 45, 52, 52, 52, 52, 65, 65, 67, 67, 103, 103, 103, 103, 111, 111, 115, 115, 136, 136, 137, 137, 144, 144, 145, 145, 166, 166, 166, 166], "q = (1/2, 1/2, 1/2)": [34, 34, 34, 34, 44, 44, 44, 44, 52, 52, 52, 52, 66, 66, 66, 66, 103, 103, 103, 103, 113, 113, 113, 113, 136, 136, 136, 136, 144, 144, 144, 144, 166, 166, 166, 166], "q = (0, 1/2, 0)": [39, 39, 43, 43, 45, 45, 46, 46, 50, 50, 53, 53, 65, 65, 69, 69, 105, 105, 106, 106, 111, 111, 112, 112, 139, 139, 140, 140, 145, 145, 147, 147, 166, 166, 168, 168], "q = (1/2, 1/2, 0)": [41, 41, 41, 41, 46, 46, 46, 46, 52, 52, 52, 52, 67, 67, 67, 67, 105, 105, 105, 105, 111, 111, 111, 111, 140, 140, 140, 140, 146, 146, 146, 146, 167, 167, 167, 167]}, "dispersion_cm-1": {"(ζ, 0, 0)": {"ζ = 0": [0, 0, 0, 25, 27, 30, 31, 39, 40, 48, 49, 49, 51, 56, 62, 65, 88, 91, 106, 107, 107, 109, 124, 126, 131, 132, 137, 138, 143, 144, 148, 151, 164, 167, 177, 178], "ζ = 1/4*": [8, 8, 13, 22, 22, 33, 34, 35, 38, 44, 49, 49, 56, 58, 61, 64, 89, 91, 107, 107, 107, 109, 124, 126, 131, 132, 137, 138, 143, 144, 148, 150, 164, 167, 178, 178], "ζ = 1/2": [15, 15, 16, 16, 25, 25, 36, 36, 40, 40, 49, 49, 59, 59, 61, 61, 90, 90, 107, 107, 108, 108, 125, 125, 131, 131, 138, 138, 143, 143, 149, 149, 166, 166, 178, 178]}, "(0, ζ, 0)": {"ζ = 0": [0, 0, 0, 25, 27, 30, 31, 39, 40, 48, 49, 49, 51, 56, 60, 65, 88, 91, 105, 107, 107, 109, 124, 126, 132, 137, 138, 143, 144, 146, 148, 151, 164, 166, 167, 178], "ζ = 1/4*": [26, 28, 33, 34, 36, 37, 46, 49, 51, 52, 53, 54, 58, 61, 68, 69, 93, 94, 106, 106, 109, 110, 114, 117, 139, 139, 139, 140, 143, 144, 146, 149, 163, 167, 167, 172], "ζ = 1/2": [39, 39, 43, 43, 45, 45, 46, 46, 50, 50, 53, 53, 65, 65, 69, 69, 105, 105, 106, 106, 111, 111, 112, 112, 139, 139, 140, 140, 145, 145, 147, 147, 166, 166, 168, 168]}, "(0, 0, ζ)": {"ζ = 0": [0, 0, 0, 25, 27, 30, 31, 39, 40, 48, 49, 49, 51, 56, 60, 65, 90, 91, 105, 107, 107, 109, 124, 126, 131, 132, 137, 138, 144, 146, 151, 155, 164, 166, 167, 178], "ζ = 1/4*": [20, 23, 24, 24, 27, 28, 34, 38, 39, 46, 48, 48, 48, 57, 60, 63, 94, 95, 105, 107, 107, 108, 124, 125, 132, 133, 136, 137, 146, 147, 149, 152, 165, 167, 171, 176], "ζ = 1/2": [26, 26, 30, 30, 30, 30, 40, 40, 42, 42, 44, 44, 51, 51, 62, 62, 102, 102, 103, 103, 107, 107, 124, 124, 134, 134, 135, 135, 147, 147, 149, 149, 167, 167, 175, 175]}}, "density_of_states": {"bin_width_cm-1": 10, "percent_of_modes": [0, 1, 4, 10, 11, 9, 8, 0, 0, 4, 11, 6, 2, 10, 12, 0, 9, 3]}, "mean_frequency_cm-1": 94, "mean_frequency_by_element_cm-1": {"Bi": 77, "In": 108, "Te": 98}, "debye_temperature_of_the_mean_frequency_K": 181, "widest_gap_cm-1": 16, "branch_groups": [{"branches": 16, "range_cm-1": [0, 72], "kinetic_energy_percent": {"Bi": 39, "In": 31, "Te": 30}}, {"branches": 16, "range_cm-1": [88, 155], "kinetic_energy_percent": {"Te": 40, "Bi": 33, "In": 27}}, {"branches": 4, "range_cm-1": [163, 178], "kinetic_energy_percent": {"In": 68, "Te": 19, "Bi": 14}}], "zero_point_energy_meV_per_atom": 17.5, "vibrational_free_energy_meV_per_atom": {"50 K": 15, "100 K": 6, "200 K": -27, "298 K": -72, "600 K": -255, "1000 K": -558}, "vibrational_entropy_J_per_K_mol_atoms": {"50 K": 11.1, "100 K": 23.6, "200 K": 39.3, "298 K": 48.9, "600 K": 66.1, "1000 K": 78.8}, "isochoric_heat_capacity_J_per_K_mol_atoms": {"50 K": 14.3, "100 K": 20.9, "200 K": 23.8, "298 K": 24.4, "600 K": 24.8, "1000 K": 24.9}, "isochoric_specific_heat_at_298_K_J_per_g_K": 0.162, "mean_on_site_force_constant_N_per_m": {"Bi": 93, "In": 97, "Te": 87}, "rms_displacement_along_one_axis_at_298_K_Å": {"Bi": 0.131, "In": 0.134, "Te": 0.126}, "rms_displacement_along_one_axis_at_0_K_Å": {"Bi": 0.039, "In": 0.045, "Te": 0.042}, "rms_displacement_by_axis_at_298_K_Å": {"Bi": {"a": 0.129, "b": 0.124, "c": 0.138}, "In": {"a": 0.123, "b": 0.127, "c": 0.151}, "Te": {"a": 0.122, "b": 0.118, "c": 0.137}}}, "ground_state": {"method": "r²SCAN+rVV10", "program": "dft", "energy_above_hull_meV_per_atom": 0, "magnetic_order": "none"}, "notes_on_the_results": {"notes": ["The optical frequencies at Γ are without the shift of the longitudinal modes, which takes none above the highest.", "The zone's boundary is listed only where a wave doubles the cell. The softest mode there has 44% of its kinetic energy on Bi, 29% on Te and 28% on In, and moves the atoms mostly along c."]}, "run_times": {"this_property": ["r²SCAN+rVV10 single point (12 atoms, 128 k-points): 38 s on 4 vCPUs (AMD EPYC).", "r²SCAN+rVV10 single point, 50 runs: from 22 s (12 atoms, 128 k-points) to 80 s (24 atoms, 64 k-points) on 16 vCPUs (AMD EPYC), summing to 48 min.", "r²SCAN+rVV10 single point, 18 runs (48 atoms, 32 k-points): 2.4 to 3.3 min each on 16 vCPUs, summing to 52 min.", "r²SCAN DFPT permittivity and Born charges with their ground state (12 atoms, 112 k-points, further k-points of its own for the field's response): 1.8 min on 16 vCPUs (AMD EPYC).", "phonopy, phonon spectrum and thermal properties from given force constants (12 atoms): 2 s on 4 vCPUs (AMD EPYC).", "phonopy, phonon density of states from given force constants (12 atoms): 2 s on 4 vCPUs (AMD EPYC).", "phonopy, phonon dispersion from given force constants (12 atoms): 1 s on 4 vCPUs (AMD EPYC).", "Together these used 27 vCPU-hours."]}}